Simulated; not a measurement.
{"material": "amorphous SiO₂/largely crystalline HfO₂ with an oxide layer of Po, at 10.9×10¹⁴ cations/cm²", "family": "thinner and thicker dipole layers between amorphous silica and largely crystalline hafnia", "design": {"dopant": "Po", "codopant": null, "share": 50, "cations": 12}, "added_cations_1e14_per_cm2": {"Po": 10.88}, "method": "Learned potentials made this structure. NEP89 quenched the two films, and PET-MAD relaxed them, and then, with every mass set to 25 u, melted the middle of the stack at 5000 K, held it at 3200 K for 4.5 ps, cooled it to 1400 K in 9 ps and then to 100 K, and relaxed it. r²SCAN at 500 eV (PAW, Γ point, dipole correction) then relaxed it for up to 12 steps, towards 0.12 eV/Å. Atoms tagged 0 stayed where the potentials put them, and those tagged 2 moved as one body. The undoped stacks' and crystalline oxides' values were calculated beforehand in the DFT code, with the same PAW files. A threshold shift is the vacuum step of a blank, which is the same stack with a layer of HfO₂, less this stack's. The blank's layer has as many cations as this one. What HSE06 adds to the blank is taken from a blank with eight. No cell was tested for whether bonds still join the silica to the hafnia.", "check_against_measurements": "At this dose the method failed its check. With La, Al and Y, mean shifts from the blank were 0.37 V off, where predicting no shift gives 0.29, though the three came out in the measured order. From the stack with no layer, which wasn't the check's zero, they were 0.20 V off. The measured values were interpolated or scaled from other doses, and the other elements and quantities are unchecked at this one. No measured shift was compared for Po.", "limits": "There is no silicon channel, gate metal or fixed charge, and the layer was put at the interface by hand. The potentials have no explicit long-range electrostatics. PET-MAD's energies favour large dipoles more than r²SCAN's do, so it probably exaggerates differences between layers. The slab's free faces can set its gap. The melt's height is fixed by an assumed volume for each oxide, which the added thickness mostly repeats.", "note": "This is one small glass. Its step scatters from glass to glass by 0.6 to 1.2 V, depending on the layer, so only the mean of many is a prediction. A state's shares are as the DFT code divides it among the atoms, and another division would give other shares.", "zero_of_the_shifts": "The blank only adds HfO₂ to HfO₂, which should shift nothing, yet its vacuum step lies 0.41 ± 0.05 V from that of the stack with no layer, for an unknown cause. So the zero of these shifts is unsure by about that much, and those from the blank were mostly more negative than the measured ones.", "threshold_shift_of_all_cells_V": {"mean": -0.994, "standard_error": 0.062, "cells": 125, "mean_from_the_stack_with_no_layer": -0.578}, "r2SCAN": {"vacuum_step_hafnia_less_silica_eV": 0.306, "slab_gap_eV": 1.957, "highest_filled_state_shares": {"O": 0.96, "Si": 0.0, "Hf": 0.04, "Po": 0.0}, "lowest_empty_state_shares": {"O": 0.47, "Si": 0.03, "Hf": 0.0, "Po": 0.49}, "threshold_shift_V": -1.563, "largest_force_left_eV_per_angstrom": 0.226, "dopants": {"Po": {"effective_coordination_number": 3.82, "oxygen_bond_angstrom": 2.089, "share_of_its_oxygens_on_Si": 0.28, "share_of_its_oxygens_on_Hf": 0.6}}, "Si_O_Si_bridges": 42, "oxygens_on_one_Si": 12, "O_O_bonds": 0}, "HSE06_on_that_structure": {"vacuum_step_hafnia_less_silica_eV": 0.3, "slab_gap_eV": 2.88}, "structure_from_the_learned_potentials": {"cell_angstrom": [10.5, 10.5, 31.0], "elements": "O Si Si O O Si Si O O Si O O Si O O O O O Si O O O O O O O O O Si O O Si O O O Si Si O O O Si O O O Si O O Si O O Si Si Si O Si O O O O Si O O Si Si Si O Si Si O O O O Hf Hf O Hf Hf O O O Hf Hf O O O O O O O O O O Hf O O O Hf Hf Hf O O O O O O Hf O Hf O O O O O O O O O Hf Hf Hf O O O Hf O O O Hf O O Hf Hf Hf O O Hf O O Hf O O Hf O Hf O Po O O Po Po O O O O O O Po O O O Po Po O Po O Po O Po O O O O O O Po Po O O Po O", "tags": "100010111110100100110000101010101110111100001000010111000110101000100110121112112212122212122221121221112221121211222221211111121211212222111122111111111111111111111111111111111111", "positions_angstrom": [[10.428, 0.24, 9.719], [2.773, 7.508, 6.01], [5.548, 6.995, 6.814], [3.584, 1.217, 7.755], [2.384, 1.484, 10.02], [3.217, 6.475, 8.521], [10.264, 4.272, 10.202], [0.093, 2.798, 9.615], [4.464, 10.336, 9.804], [4.393, 1.955, 14.121], [7.566, 6.587, 11.543], [2.497, 7.604, 7.61], [0.802, 1.508, 10.302], [8.548, 8.969, 5.852], [0.393, 4.509, 6.589], [2.134, 9.636, 11.846], [6.854, 7.806, 7.326], [10.115, 5.268, 8.952], [3.845, 1.253, 9.35], [3.404, 0.958, 13.298], [9.142, 8.653, 8.423], [6.147, 5.694, 6.053], [2.276, 0.732, 5.623], [8.913, 0.657, 7.39], [1.061, 4.789, 10.969], [10.33, 0.14, 5.245], [0.488, 1.548, 11.896], [8.212, 4.478, 7.296], [3.329, 9.881, 12.903], [4.796, 1.503, 5.473], [8.943, 4.325, 11.121], [2.027, 4.667, 6.543], [3.051, 6.463, 10.127], [4.78, 1.669, 18.875], [4.889, 2.408, 9.83], [0.05, 9.358, 8.843], [6.117, 3.329, 9.33], [2.334, 4.969, 17.882], [5.756, 2.074, 13.221], [1.484, 7.131, 12.08], [6.69, 4.342, 6.754], [7.545, 0.778, 5.129], [4.416, 7.71, 5.858], [2.776, 3.269, 6.133], [7.022, 2.989, 13.677], [5.593, 3.934, 7.896], [2.401, 5.958, 5.575], [9.656, 5.201, 7.405], [9.346, 6.672, 6.794], [6.939, 4.408, 12.886], [8.824, 0.057, 5.858], [2.707, 4.67, 14.017], [0.989, 8.557, 11.456], [0.87, 8.373, 9.835], [1.202, 10.078, 5.95], [2.55, 5.073, 8.031], [4.798, 6.534, 8.175], [10.084, 8.97, 12.103], [3.116, 5.992, 14.869], [6.364, 1.635, 5.886], [7.597, 2.58, 9.202], [6.475, 1.238, 7.468], [7.494, 4.962, 11.467], [3.366, 1.736, 6.24], [7.773, 1.135, 8.452], [0.888, 9.844, 7.541], [2.191, 5.84, 11.371], [8.456, 7.984, 7.118], [6.737, 3.186, 5.641], [3.072, 5.058, 12.456], [7.455, 0.048, 9.64], [1.851, 8.677, 5.357], [3.495, 3.444, 18.464], [4.719, 2.197, 25.445], [4.776, 1.345, 15.57], [3.768, 3.058, 21.691], [4.074, 8.772, 17.969], [2.968, 1.049, 25.869], [5.653, 10.01, 17.187], [10.083, 3.496, 19.063], [2.965, 10.115, 24.342], [6.471, 10.113, 24.34], [2.396, 3.2, 20.187], [4.718, 3.45, 23.863], [7.818, 5.383, 19.931], [6.47, 8.74, 25.81], [9.968, 8.74, 25.821], [8.229, 8.702, 23.858], [6.479, 10.353, 22.071], [2.966, 6.302, 25.87], [2.946, 7.484, 22.117], [4.718, 0.726, 24.054], [9.966, 4.86, 24.346], [8.218, 5.978, 24.05], [6.469, 1.048, 25.868], [9.903, 5.056, 22.127], [9.019, 1.892, 18.646], [4.718, 7.448, 25.442], [6.015, 1.737, 17.225], [1.21, 8.702, 23.858], [8.22, 3.452, 23.861], [8.237, 2.182, 20.764], [6.383, 7.126, 14.144], [7.961, 1.104, 16.902], [1.217, 0.729, 24.053], [2.965, 4.861, 24.348], [4.717, 5.975, 24.055], [1.016, 0.427, 21.031], [4.748, 9.338, 12.336], [6.47, 3.49, 25.816], [3.225, 0.887, 21.469], [8.22, 0.729, 24.05], [10.076, 10.168, 22.241], [0.535, 2.203, 21.656], [1.217, 3.451, 23.866], [2.964, 8.741, 25.81], [6.468, 6.3, 25.869], [8.22, 2.196, 25.444], [6.468, 4.862, 24.345], [0.434, 3.928, 20.785], [4.719, 8.7, 23.858], [9.967, 0.503, 19.779], [1.333, 8.919, 20.499], [8.324, 0.198, 21.318], [3.173, 4.859, 22.241], [5.861, 7.106, 21.085], [4.708, 4.373, 20.145], [8.22, 7.448, 25.441], [8.904, 8.973, 17.723], [9.964, 3.488, 25.82], [9.248, 10.176, 16.134], [5.088, 0.442, 20.661], [1.215, 7.449, 25.443], [1.391, 5.866, 20.419], [9.965, 6.296, 25.871], [9.968, 10.11, 24.344], [9.968, 1.045, 25.871], [1.216, 5.976, 24.055], [4.091, 6.304, 20.967], [2.357, 2.375, 17.337], [5.582, 2.325, 21.394], [6.833, 3.627, 20.377], [2.968, 3.491, 25.821], [1.217, 2.195, 25.448], [7.226, 2.933, 18.501], [5.731, 8.922, 15.172], [5.112, 3.793, 17.211], [7.176, 0.21, 19.461], [8.208, 7.608, 13.255], [6.024, 5.218, 15.895], [10.465, 1.114, 17.09], [8.458, 2.35, 13.435], [4.823, 9.249, 19.713], [1.154, 4.302, 14.306], [6.408, 4.555, 10.333], [9.856, 0.212, 14.247], [9.208, 0.61, 12.441], [3.684, 3.401, 14.338], [2.627, 7.679, 16.784], [8.366, 8.663, 20.58], [0.978, 7.464, 21.848], [1.856, 0.703, 16.354], [3.452, 7.112, 19.155], [6.039, 9.254, 10.642], [7.756, 9.166, 15.12], [9.865, 4.73, 15.443], [5.365, 7.565, 16.693], [7.285, 8.727, 18.839], [2.696, 10.184, 17.875], [6.811, 3.307, 15.27], [3.089, 9.092, 14.338], [6.646, 4.816, 22.195], [7.327, 9.384, 12.245], [9.342, 5.819, 13.889], [7.783, 6.465, 21.627], [1.507, 6.673, 18.353], [7.882, 5.539, 16.484], [0.307, 6.298, 16.343], [1.636, 7.609, 14.993], [0.622, 9.245, 16.057]]}, "structure_after_r2SCAN": {"cell_angstrom": [10.5, 10.5, 31.0], "elements": "O Si Si O O Si Si O O Si O O Si O O O O O Si O O O O O O O O O Si O O Si O O O Si Si O O O Si O O O Si O O Si O O Si Si Si O Si O O O O Si O O Si Si Si O Si Si O O O O Hf Hf O Hf Hf O O O Hf Hf O O O O O O O O O O Hf O O O Hf Hf Hf O O O O O O Hf O Hf O O O O O O O O O Hf Hf Hf O O O Hf O O O Hf O O Hf Hf Hf O O Hf O O Hf O O Hf O Hf O Po O O Po Po O O O O O O Po O O O Po Po O Po O Po O Po O O O O O O Po Po O O Po O", "tags": "100010111110100100110000101010101110111100001000010111000110101000100110121112112212122212122221121221112221121211222221211111121211212222111122111111111111111111111111111111111111", "positions_angstrom": [[10.434, 0.251, 9.712], [2.773, 7.508, 6.01], [5.548, 6.995, 6.814], [3.584, 1.217, 7.755], [2.428, 1.42, 10.007], [3.217, 6.475, 8.521], [10.32, 4.271, 10.191], [0.172, 2.807, 9.598], [4.564, 10.307, 9.759], [4.652, 1.936, 14.065], [7.679, 6.606, 11.432], [2.497, 7.604, 7.61], [0.85, 1.495, 10.276], [8.548, 8.969, 5.852], [0.393, 4.509, 6.589], [2.309, 9.611, 11.857], [6.854, 7.806, 7.326], [10.115, 5.268, 8.952], [3.894, 1.21, 9.341], [3.664, 0.92, 13.258], [9.142, 8.653, 8.423], [6.147, 5.694, 6.053], [2.276, 0.732, 5.623], [8.913, 0.657, 7.39], [1.093, 4.813, 10.978], [10.33, 0.14, 5.245], [0.585, 1.562, 11.874], [8.212, 4.478, 7.296], [3.537, 9.839, 12.892], [4.796, 1.503, 5.473], [8.982, 4.297, 11.082], [2.027, 4.667, 6.543], [3.074, 6.474, 10.124], [5.131, 1.648, 18.834], [4.907, 2.394, 9.832], [0.05, 9.358, 8.843], [6.124, 3.324, 9.329], [2.721, 4.95, 17.868], [6.004, 2.091, 13.144], [1.57, 7.13, 12.103], [6.69, 4.342, 6.754], [7.545, 0.778, 5.129], [4.416, 7.71, 5.858], [2.776, 3.269, 6.133], [7.221, 3.061, 13.624], [5.593, 3.934, 7.896], [2.401, 5.958, 5.575], [9.656, 5.201, 7.405], [9.346, 6.672, 6.794], [7.06, 4.499, 12.875], [8.824, 0.057, 5.858], [2.918, 4.631, 14.002], [1.111, 8.577, 11.501], [0.868, 8.407, 9.883], [1.202, 10.078, 5.95], [2.55, 5.073, 8.031], [4.798, 6.534, 8.175], [10.274, 9.028, 12.255], [3.389, 5.923, 14.854], [6.364, 1.635, 5.886], [7.606, 2.581, 9.194], [6.475, 1.238, 7.468], [7.555, 4.99, 11.409], [3.366, 1.736, 6.24], [7.773, 1.135, 8.452], [0.888, 9.844, 7.541], [2.251, 5.834, 11.385], [8.456, 7.984, 7.118], [6.737, 3.186, 5.641], [3.173, 5.042, 12.42], [7.49, 0.041, 9.618], [1.851, 8.677, 5.357], [3.852, 3.414, 18.495], [5.194, 2.205, 25.426], [5.086, 1.338, 15.502], [4.208, 3.056, 21.739], [4.398, 8.784, 17.987], [3.442, 1.056, 25.85], [5.93, 10.008, 17.127], [10.5, 3.441, 19.022], [3.44, 10.122, 24.323], [6.946, 10.121, 24.321], [2.792, 3.189, 20.231], [5.193, 3.458, 23.844], [8.385, 5.323, 19.932], [6.945, 8.748, 25.791], [10.443, 8.747, 25.802], [8.704, 8.71, 23.839], [6.922, 10.347, 22.057], [3.441, 6.309, 25.851], [3.461, 7.509, 22.045], [5.193, 0.733, 24.035], [10.441, 4.867, 24.327], [8.693, 5.986, 24.031], [6.944, 1.056, 25.849], [10.29, 5.07, 22.108], [9.38, 1.868, 18.648], [5.193, 7.455, 25.423], [6.344, 1.747, 17.196], [1.685, 8.709, 23.839], [8.695, 3.46, 23.842], [8.627, 2.183, 20.728], [6.61, 7.153, 14.132], [8.263, 1.069, 16.894], [1.692, 0.736, 24.034], [3.44, 4.868, 24.329], [5.192, 5.983, 24.036], [1.451, 0.465, 20.998], [4.919, 9.263, 12.275], [6.944, 3.497, 25.797], [3.652, 0.906, 21.483], [8.695, 0.736, 24.031], [10.546, 10.163, 22.22], [0.866, 2.197, 21.675], [1.692, 3.458, 23.847], [3.439, 8.748, 25.791], [6.943, 6.308, 25.85], [8.695, 2.203, 25.424], [6.943, 4.869, 24.326], [0.8, 3.901, 20.769], [5.194, 8.708, 23.839], [10.364, 0.5, 19.774], [1.81, 8.962, 20.524], [8.785, 0.203, 21.349], [3.66, 4.892, 22.208], [6.422, 7.092, 20.923], [5.13, 4.376, 20.096], [8.694, 7.455, 25.422], [9.141, 8.888, 17.68], [10.439, 3.495, 25.801], [9.538, 10.122, 16.159], [5.521, 0.43, 20.679], [1.69, 7.456, 25.424], [1.709, 5.864, 20.411], [10.44, 6.304, 25.851], [10.443, 10.117, 24.324], [10.443, 1.052, 25.852], [1.69, 5.984, 24.035], [4.641, 6.301, 20.97], [2.726, 2.364, 17.299], [5.992, 2.325, 21.341], [7.25, 3.649, 20.347], [3.443, 3.498, 25.802], [1.692, 2.202, 25.429], [7.578, 2.921, 18.475], [6.023, 8.955, 15.203], [5.44, 3.803, 17.197], [7.558, 0.17, 19.489], [8.359, 7.625, 13.152], [6.254, 5.241, 15.884], [10.781, 1.071, 17.105], [8.672, 2.487, 13.324], [5.207, 9.251, 19.698], [1.37, 4.259, 14.321], [6.428, 4.553, 10.328], [10.159, 0.454, 14.354], [9.395, 0.654, 12.581], [3.918, 3.366, 14.258], [2.969, 7.689, 16.784], [8.859, 8.65, 20.583], [1.499, 7.512, 21.887], [2.157, 0.702, 16.4], [3.847, 7.084, 19.164], [6.144, 9.212, 10.582], [8.048, 9.235, 14.989], [10.1, 4.788, 15.409], [5.709, 7.564, 16.696], [7.651, 8.671, 18.973], [2.967, 10.166, 17.915], [7.047, 3.35, 15.214], [3.35, 9.067, 14.328], [7.057, 4.84, 22.163], [7.499, 9.372, 12.12], [9.617, 5.956, 13.898], [8.33, 6.393, 21.637], [1.914, 6.619, 18.419], [8.11, 5.578, 16.437], [0.592, 6.255, 16.352], [1.924, 7.571, 15.06], [0.876, 9.193, 15.969]]}, "run_times": ["melt and quench of 2 cells with the learned potential PET-MAD, 64 runs (180 atoms): 2,282 to 5,614 s each on 4 vCPUs (AMD EPYC, Intel Xeon).", "r²SCAN relaxation, 125 runs (180 atoms): 620 to 2,383 s each on 16 vCPUs (AMD EPYC, Intel Xeon).", "HSE06 single point, 4 runs (180 atoms): 995 to 1,113 s each on 16 vCPUs (AMD EPYC)."]}